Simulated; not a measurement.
{"formula": "Sc3Cu2Ga", "space_group": "P4/mmm", "property": "plasma frequency and Fermi velocity", "method": {"name": "r²SCAN", "program": "The DFT code and BoltzTraP2 26.3.1", "known_error": "In our tests on 28 metals, its plasma frequencies missed the measured ones by 13% in the median and were mostly too high, most of all in the magnets Fe and FeSn, at 1.7 and 2.6 times the measured."}, "notes": ["BoltzTraP2 interpolated the bands from 462 irreducible k-points. The sums over the Fermi surface are at 300 K, without spin–orbit coupling. The plasma frequency is Drude's, unscreened. All electrons are taken to have one mean free path λ, which isn't calculated. Correlations that make electrons heavier are left out."], "caution": "The crystal's structure or ground state is in some doubt; see the notes after the results.", "values": {"plasma_frequency_eV": 4.2, "rms_fermi_velocity_1e5_m_per_s": 4.33, "resistivity_times_mean_free_path_1e-16_ohm_m2": 12.6, "lowest_plasma_frequency_eV": 3.55, "highest_plasma_frequency_eV": 4.49, "resistivity_times_mean_free_path_along_best_axis_1e-16_ohm_m2": 11.3, "resistivity_times_mean_free_path_along_worst_axis_1e-16_ohm_m2": 16.5}, "structure": {"cell": {"a": 3.267, "c": 9.859}, "sites": [["Sc", "1a", 0, 0, 0], ["Sc", "2g", 0, 0, 0.3241], ["Cu", "2h", 0.5, 0.5, 0.1659], ["Ga", "1d", 0.5, 0.5, 0.5]], "relaxed_in": "r²SCAN", "starting_structure": "a calculated one from the Alexandria database"}, "ground_state": {"method": "r²SCAN", "program": "dft", "energy_above_hull_meV_per_atom": 13, "magnetic_order": "none"}, "notes_on_the_results": {"notes": ["The plasma frequency is 4.49 eV in the ab plane and 3.55 along c, with a root mean square of 4.20. On their own k-mesh, these sums have 0.63 states per eV and atom at the Fermi level.", "The resistivity times λ is 11.3 × 10⁻¹⁶ Ω m² in the ab plane and 16.5 along c, with a harmonic mean of 12.6.", "The remaining notes are on the crystal's structure and ground state.", "Another structure of this formula, one from Alexandria in space group P-3m1, lies 6 meV per atom below the crystal."]}, "run_times": {"this_property": ["r²SCAN single point with band energies, 4 runs (6 atoms, 432 k-points): from 13 s (bands at 84 k-points) to 23 s (bands at 320 k-points) on 4 vCPUs (AMD EPYC), summing to 73 s.", "r²SCAN single point with band energies (6 atoms, 432 k-points, bands at 462 k-points): 7 s on 16 vCPUs (AMD EPYC).", "BoltzTraP2, band interpolation and Boltzmann transport, 3 runs (6 atoms, 5 bands): from 6 s (84 irreducible k-points) to 9 s (462 irreducible k-points) on 4 vCPUs (AMD EPYC), summing to 22 s.", "Together these used 8.2 vCPU-minutes."]}}